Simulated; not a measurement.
{"formula": "Pt4CuZnAl2", "space_group": "R-3m", "property": "orbital make-up of the electronic states", "method": {"name": "r²SCAN, with Löwdin's projections of the states", "program": "our DFT code", "known_error": "In our tests on 61 crystals, our DFT code and VASP agreed within 0.05 eV on a centre and 1 point on a share nine times in ten, but another choice of orbitals often changes a share by 10 to 60% of itself, and typically moves a centre by 0.1 eV, or by 0.3 for an early metal's d and 0.7 for a metal's p."}, "notes": ["Our DFT code projects the states on free atoms' orbitals, made orthogonal by Löwdin's method, and our own script averages over energy, so counts and shares are approximate.", "A shell's centre is the mean energy of the middle 80% of its filled states, over all its element's atoms, and its marks are the means around their 10% and 90% points. Its count includes its share of the bonds, so a formally empty shell has one too.", "In our tests against measurement (in arXiv:1505.05245 and arXiv:2007.11150), r²SCAN put the d states of Zn and Cd 1.6 to 3.2 eV too high.", "Energies are from the Fermi level, and states are counted down to −12 eV, or −17 for Zn 3d and Al 3p. A shell may have gaps between its marks, so its centre is a mean and needn't be a level. Weight in a distant band can pull a mark far out, and the centre too.", "Densities of states are of both spins, and are converged to about 5%, except beside narrow peaks and in dips. Those at the Fermi level are averaged over about 0.1 eV, so beside a steep edge they take in its tail.", "The rest of the states lies in shells that aren't named, such as most elements' outer s, or in no orbital, as between the atoms. Most metals' empty p shells aren't projected on, so their neighbours' counts and shares take in part of that weight.", "These states are calculated without spin–orbit coupling, which would split Pt 5d."], "values": {"filled_shells": {"Pt 5d": {"electrons_per_atom": 9.2, "centre_eV": -3.95, "lower_mark_eV": -6.4, "upper_mark_eV": -1.7}, "Cu 3d": {"electrons_per_atom": 9.8, "centre_eV": -2.73, "lower_mark_eV": -4.8, "upper_mark_eV": -1.6}, "Zn 3d": {"electrons_per_atom": 10.0, "centre_eV": -7.86, "lower_mark_eV": -8.2, "upper_mark_eV": -6.3}, "Al 3p": {"electrons_per_atom": 2.4, "centre_eV": -4.9, "lower_mark_eV": -8.4, "upper_mark_eV": -1.1}}, "states_at_the_fermi_level_per_eV_per_atom": 0.41, "mean_states_per_eV_per_atom_in_ranges_from_the_fermi_level": {"−1.5 to 0 eV": 0.37, "−0.3 to 0 eV": 0.49, "0 to 0.3 eV": 0.37, "0 to 1.5 eV": 0.3}, "shares_at_the_fermi_level_percent": {"Pt 5d": 50, "Al 3p": 22, "Cu 3d": 3, "the rest": 24}, "states_at_the_fermi_level_per_eV_per_atom_of_its_element": {"Pt 5d": 0.41, "Cu 3d": 0.11, "Zn 3d": 0.009, "Al 3p": 0.37}}, "structure": {"cell": {"a": 4.294, "c": 21.062}, "sites": [["Pt", "6c", 0, 0, 0.1255], ["Pt", "6c", 0, 0, 0.3758], ["Cu", "3a", 0, 0, 0], ["Zn", "3b", 0, 0, 0.5], ["Al", "6c", 0, 0, 0.2522]], "relaxed_in": "r²SCAN", "starting_structure": "a calculated one from the Alexandria database"}, "ground_state": {"method": "r²SCAN", "program": "our DFT code", "energy_above_hull_meV_per_atom": 59, "magnetic_order": "none"}, "notes_on_the_results": {"notes": ["Within 1.5 eV of the Fermi level the density of states, per eV and atom and averaged over about 0.1 eV, is highest (0.72) at the lower end of that range. Within 1.5 eV of the Fermi level it is lowest (0.16) at −0.75 eV."]}, "run_times": {"this_property": ["Our DFT code, r²SCAN single point with density of states (8 atoms, 10×10×10 k-mesh, 18×18×18 k-mesh for the density of states): 28 s on 16 vCPUs (AMD EPYC)."]}}